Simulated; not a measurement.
{"formula": "LaYAl", "space_group": "P-6m2", "property": "magnetic moments under pressure", "method": {"name": "r²SCAN, from cells of slightly less and more volume with the shape and atoms relaxed, at 0 K", "program": "dft", "known_error": "In our tests of r²SCAN on three strongly magnetic metals, the net moment's fall with pressure was within 12% of the measured one in two of them, but three times too small in YFe₂, and in 29 crystals whose d ln m/d ln V was 1 or more, another meta-GGA found no magnetic order in half, and typically differed by a factor of two in the rest."}, "caution": "The crystal's structure or ground state is in some doubt; see the notes after the results.", "structure": {"cell": {"a": 5.418, "c": 6.776}, "sites": [["La", "2g", 0, 0, 0.2351], ["Y", "1c", "1/3", "2/3", 0], ["Y", "1f", "2/3", "1/3", 0.5], ["Al", "1d", "1/3", "2/3", 0.5], ["Al", "1e", "2/3", "1/3", 0]], "relaxed_in": "r²SCAN", "starting_structure": "a calculated one from the Alexandria database"}, "values": {"log_moment_slope_with_log_volume": 2.17, "hydrostatic_bulk_modulus_GPa": 45.6}, "ground_state": {"method": "r²SCAN", "program": "dft", "energy_above_hull_meV_per_atom": 63, "magnetic_order": "antiferromagnetic"}, "notes_on_the_results": {"notes": ["With 2% less and more volume (steps of 0.02 in ln V), and the shape and atoms relaxed, in the same magnetic order, the pressure changes by +0.94 and −0.88 GPa, which is a bulk modulus of 45.6 GPa. Each 1% of volume changes a by 0.26% and c by 0.47%.", "The integral of the spin density's size, which is 0.26 μB per atom, changes by −4.74% when squeezed and by +3.92% when stretched, so d ln m/d ln V is 2.17.", "The remaining notes are on the crystal's structure and ground state.", "The crystal's relaxation began in space group P6_3/mmc with 6 atoms in the primitive cell, and didn't keep that symmetry.", "Only some starts reach its moments, and DFT often gives such a metal moments that the real one lacks, so this one's may not be real."]}, "run_times": {"this_property": ["r²SCAN relaxation in a fixed cell, 7 runs (12 atoms, 324 k-points, spin-polarised): from 70 s to 2.7 min (both of those: 3 steps) on 16 vCPUs (Intel Xeon), summing to 13 min."]}}